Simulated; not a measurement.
{"formula": "Ni6ZnB2", "space_group": "Immm", "property": "Bader charges", "method": {"name": "r²SCAN, with Bader's analysis of the density", "program": "our DFT code", "known_error": "In our tests on over 100 crystals, our DFT code's and VASP's mean charges of an element differed by 0.01 e in the median, and by about 0.3 e at most, in perchlorates, where our DFT code's match a calculation with all the electrons."}, "notes": ["Sites are numbered by element in the order of the structure's list, and are given only where an element's atoms differ by 0.05 e or more.", "A Bader charge is not an oxidation state: in a salt it's usually smaller, and in an alloy it also counts how the atoms share the space.", "Our own script averages the atoms' charges, and gives any maximum of the density on a bond between two like atoms of a non-metal or metalloid to those atoms.", "Electrons between the atoms, as in an electride, count as an atom's unless the density has a maximum there."], "values": {"mean_charges_e": {"Ni": 0.03, "Zn": 0.26, "B": -0.23}, "charges_of_unlike_sites_e": {"Ni1": -0.03, "Ni2": 0.05, "Ni3": 0.08, "Zn1": 0.32, "Zn2": 0.19}, "mean_basin_volumes_Å3": {"Ni": 10.3, "Zn": 10.1, "B": 6.9}}, "structure": {"cell": {"a": 6.635, "b": 6.911, "c": 7.483}, "sites": [["Ni", "8l", 0, 0.2141, 0.241], ["Ni", "8m", 0.3034, 0, 0.3224], ["Ni", "8n", 0.2942, 0.1914, 0], ["Zn", "2a", 0, 0, 0], ["Zn", "2c", 0.5, 0.5, 0], ["B", "4g", 0, 0.3501, 0], ["B", "4j", 0.5, 0, 0.1207]], "relaxed_in": "r²SCAN", "starting_structure": "a calculated one from the Alexandria database"}, "ground_state": {"method": "r²SCAN", "program": "our DFT code", "energy_above_hull_meV_per_atom": 59, "magnetic_order": "none"}, "run_times": {"this_property": ["Our DFT code, r²SCAN single point with Bader charges (18 atoms, 8×8×8 k-mesh): 41 s on 16 vCPUs (Intel Xeon)."]}}